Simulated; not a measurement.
{"formula": "BiCrO3", "space_group": "Pnma", "property": "refractive index and optical absorption", "method": {"name": "r²SCAN+U by independent particles, moved to HSE06's gap, without excitons, local fields, phonons or spin–orbit coupling", "program": "dft", "known_error": "We have no test on magnets, and in our tests on 54 other crystals with direct gaps over 1.2 eV, it missed the refractive index measured below the gap by 3% on average."}, "notes": ["In a magnet one shift for all transitions is crude, and those within an ion's own shell, which colour many such crystals, are missing. If p, d or f levels of Bi form a band edge, spin–orbit coupling mixes them, which can brighten a weak or forbidden transition, though not one that parity forbids, and can shrink the spread between polarisations.", "Spin–orbit coupling, which is left out, narrows the band gap by an estimated 0.48 eV, and may move the onsets by as much. A solar cell's efficiency could be far from this one.", "The onsets share the error of HSE06's gap. In our tests on 44 magnetic insulators of 3d metals, HSE06 missed the measured gap, mostly an edge of absorption, by 0.7 eV on average, and was usually too wide.", "Coordinates of k are in the reciprocal axes of the conventional cell.", "The remaining notes are on the crystal's structure and ground state.", "The measured crystal that matches it was made under high pressure, and may be only metastable at normal pressure.", "In our tests on oxides, the gap in r²SCAN with a U missed measured ones by 0.5 eV on average, and was about as often too wide as too narrow.", "With spin–orbit coupling a gap in r²SCAN+U is usually too narrow, so it needn't be nearer the real one than the gap without.", "r²SCAN+U can choose the wrong magnetic order, or give one to a crystal that really has none."], "values": {"refractive_index_at_long_wavelengths": 2.53, "electronic_permittivity": 6.4, "refractive_index_at_589_nm": 2.64, "refractive_index_at_589_nm_by_polarisation": {"along a": 2.63, "along b": 2.65, "along c": 2.66}, "birefringence_at_long_wavelengths": 0.027, "birefringence_at_589_nm": 0.031, "abbe_number": 18, "onset_of_direct_absorption_at_1_per_μm_eV": 3.63, "onset_above_band_gap_eV": 0.33, "onset_of_direct_absorption_at_10_per_μm_eV": 3.87, "direct_absorption_at_589_nm_per_μm": 0, "efficiency_of_an_ideal_solar_cell_0.5_μm_thick_by_direct_absorption_percent": 0.7}, "structure": {"cell": {"a": 5.574, "b": 7.741, "c": 5.405}, "sites": [["Bi", "4c", 0.0479, 0.25, 0.4921], ["Cr", "4a", 0, 0, 0], ["O", "4c", 0.4762, 0.25, 0.5879], ["O", "8d", 0.2034, 0.5426, 0.7002]], "relaxed_in": "r²SCAN+U (U = 1 eV on Cr)", "starting_structure": "a measured one from the Crystallography Open Database"}, "ground_state": {"method": "r²SCAN+U", "program": "dft", "energy_above_hull_meV_per_atom": 19, "magnetic_order": "antiferromagnetic"}, "notes_on_the_results": {"notes": ["Every transition is moved up by 0.86 eV, which makes the least direct gap 3.57 eV, as in HSE06. The band gap in HSE06 is 3.30 eV, and without phonons nothing is absorbed between the two.", "The transition across r²SCAN+U's least direct gap, at the zone-boundary point k = (0, 0.5, 0.5), is weak: its Kane energy 2|p|²/m is 0.90 eV, as a mean over polarisations (0.00 along a, 0.88 along b and 1.8 along c). The first transition at that point whose mean Kane energy is 1 eV or more lies 1.45 eV higher.", "Some polarisation reaches 1 per μm at 3.59 eV, and at 3.77 eV all of them do, a spread of 0.18 eV. By axis, it is first reached at 3.77 eV along a, 3.63 eV along b and 3.59 eV along c.", "Up to 11 eV, the mean ε₂, smoothed, has peaks of 3.4 at 4.1 eV and 11 at 7.0 eV."]}, "run_times": {"this_property": ["HSE06 single point with band energies (20 atoms, 32 k-points, bands at 3 k-points, spin-polarised): 3.2 min on 16 vCPUs (Intel Xeon).", "r²SCAN+U single point with independent-particle optics, 2 runs (20 atoms, 180 k-points, spin-polarised): 27 s (1 k-point for the optics, 50 empty bands) and 14 min (74 empty bands) on 16 vCPUs (AMD EPYC).", "Together these used 4.8 vCPU-hours."]}}